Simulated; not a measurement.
{"formula": "Rb2ZrF6", "space_group": "P-3m1", "property": "core-level binding energy in X-ray photoemission", "of": {"line": "F 1s"}, "method": {"name": "HSE06 without the valence electrons' spin–orbit coupling, with a core electron taken out of one atom in a supercell of 54 atoms, and the valence electrons relaxed (ΔSCF)", "program": "dft", "known_error": "In our tests without moments, this calculation in HSE06 missed 25 measured lines of B to Ti by 0.45 eV on average, mostly on the low side."}, "notes": ["The hole leaves the supercell charged. The DFT code adds 0.98 eV for its periodic images, with the electrons' permittivity of 2.1 to 2.2 that it gives in r²SCAN.", "Counted from the valence band's top, an energy tells as much of that top as of the atom's charge, and a spectrum that is counted from the Fermi level would lie higher.", "The energies are the calculation's own, with no measured line to set their scale. In the supercell, the DFT code's search for a lower state of the electrons was off. Satellites, vibrations and surfaces are left out.", "The remaining notes are on the crystal's structure and ground state.", "The gap of a halide in r²SCAN is typically 25 to 35% too narrow, by our tests."], "structure": {"cell": {"a": 6.124, "c": 4.766}, "sites": [["Rb", "2d", "1/3", "2/3", 0.3019], ["Zr", "1a", 0, 0, 0], ["F", "6i", 0.1592, 0.8408, 0.7691]], "relaxed_in": "r²SCAN", "starting_structure": "a measured one from the Crystallography Open Database"}, "values": {"binding_energy_from_the_valence_band_top_eV": 678.8, "counted_from": "the valence band's top"}, "ground_state": {"method": "r²SCAN", "program": "dft", "energy_above_hull_meV_per_atom": 0, "magnetic_order": "none"}, "notes_on_the_results": {"notes": ["The same calculation in plain r²SCAN gives 680.76 eV. Part of that difference is the core's own, and alike in all of the element's crystals."]}, "run_times": {"this_property": ["HSE06 single point (9 atoms, 48 k-points): 11 s on 16 vCPUs (AMD EPYC).", "r²SCAN DFPT permittivity and Born charges with their ground state (9 atoms, 80 k-points, further k-points of its own for the field's response): 11 s on 4 vCPUs (AMD EPYC).", "pydefect, image-charge correction: 2 s on 4 vCPUs (AMD EPYC).", "HSE06 ΔSCF core-level binding energy from a ground state and a spin-polarised core-hole run (54 atoms, 2×2×2 k-mesh): 16 min on 32 vCPUs (AMD EPYC).", "r²SCAN single point (9 atoms, 48 k-points): 5 s on 4 vCPUs (AMD EPYC).", "r²SCAN ΔSCF core-level binding energy from a ground state and a spin-polarised core-hole run (54 atoms, 2×2×2 k-mesh): 71 s on 16 vCPUs (AMD EPYC).", "Together these used 9.2 vCPU-hours."]}}